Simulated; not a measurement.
{"material": "Pt₃Te₄ on GaN(0001)", "family": "contacts to nitride semiconductors", "design": {"semiconductor": "GaN", "face": "(0001)", "contact": "Pt3Te4"}, "name": "Pt₃Te₄ on GaN(0001)", "semiconductor": "GaN", "semiconductor_face": "(0001)", "contact": "Pt3Te4", "contact_structure": "relaxed from COD 8104024", "contact_space_group": "R-3m", "spin": "none, so any magnetic order is left out", "terminating_element": null, "segregated_element": null, "method": "Periodic cells of alternating semiconductor and contact, each with two interfaces and its own orientation of the contact, which takes the strain. The learned potential PET-MAD chose each cell's endings and arrangement. Our DFT code then relaxed all but the semiconductor's middle in r²SCAN (PAW, 480 eV). A barrier joins r²SCAN's Fermi level to the bulk's HSE06 band edges through the electrostatic potential in that middle, with spin–orbit coupling in the valence edge. It is the named face's, and the interface energy is the mean of that face's and the opposite one's. The interface energy is against the bulk semiconductor and the strained contact, whose strain energy is the learned potential's, at the chemical potentials given, which are in the middle of any range that is left free, and against the pure element for any added atoms. That with no reservoir has each cell at the potentials that favour it least, of those that the two crystals allow. A relaxation has settled once its forces are under 0.12 eV/Å and the next step promises under 0.03 eV, or once they are under 0.35 eV/Å and two steps have gained under 0.03 eV.", "check_against_measurements": {"summary": "This method failed its comparison with measurements on such contacts. Against published electron barriers of 13 contacts on GaN and AlN, it was 1.16 eV off (root mean square), though studies of n-type and p-type layers differ by more than that among themselves. Within one study, the difference between two contacts was 1.00 eV off, which is worse than the 0.42 eV of predicting none. AlGaN₂, BN, most compounds and interface energies are unchecked. That comparison came before the search was made to favour stoichiometric faces, and a rerun of most of its cases was still worse than predicting none. The calculated gaps of GaN and AlN are 3.15 and 5.61 eV, against a measured 3.43 (Liu et al., MRS Proceedings) and 6.02 (Physical Review B 82, 075208, 2010). So these values are this method's, and aren't known to be a real contact's.", "properties": {}}, "notes": ["with one cell, the barrier is that of the arrangement found, and another search could give a different one", "on this polar face the barrier is rough, as the potential's slope in the semiconductor's middle is followed in a straight line to the face", "every interface is clean and at 0 K; the search lets the outer 3 to 4 Å of each crystal mix, which for a reactive metal can take up most or all of the contact, as that may be only 11 Å thick", "the search is short and can miss the lowest arrangement, and the barriers have no image lowering or band bending", "the k-mesh is shifted to leave out the zone's centre, so states at a band's very edge aren't sampled; a negative barrier means that the Fermi level lies in the band, and its size is rough", "VASP supplied the band edges' small steps from the k-mesh to the true extrema, and the spin–orbit shift", "in choosing the cells, any more or less N than a stoichiometric face has was priced at whichever end of the semiconductor's range of chemical potentials favours it least", "the search could add or remove outer atoms, so the element that meets the contact needn't be the one that usually ends this face"], "electron_barrier_eV": 1.04, "hole_barrier_eV": 2.11, "hse06_band_gap_eV": 3.15, "interface_energy_J_per_m2": 1.46, "interface_energy_with_no_reservoir_J_per_m2": 1.58, "values_are": "means over the cells", "cells_without_a_result": 0, "barrier_standard_error_eV": 0.27, "barrier_standard_error_is": "from the 0.27 eV by which such a contact's cells usually scatter", "chemical_potentials_against_the_elements_eV": {"Ga": -0.65, "N": -0.65, "Pt": -0.49, "Te": -0.36}, "cells": [{"contact_face": "(0001)", "contact_strains_percent": [5.2, 5.2], "area_angstrom2": 61.6, "formula": "Ga63N63Pt19Te28", "electron_barrier_eV": 1.04, "hole_barrier_eV": 2.11, "interface_energy_J_per_m2": 1.46, "rough_electron_barrier_at_the_opposite_face_eV": 2.3, "k_mesh": [4, 4, 1], "largest_force_eV_per_angstrom": 0.099, "relaxation_settled": true, "thickest_mixed_layer_angstrom": 0.0, "contact_atoms": 47, "contact_atoms_over_3.6_angstrom_from_the_semiconductors": 36, "structure_from_the_learned_potential": {"lattice_angstrom": [[-1.594, 8.284, 0.0], [-6.377, -5.523, 0.0], [0.354, 4.677, 43.193]], "species": ["Te", "Te", "Te", "Te", "Pt", "Pt", "Pt", "Pt", "Te", "Te", "Te", "Te", "N", "N", "N", "N", "N", "N", "N", "Ga", "Ga", "Ga", "Ga", "Ga", "Ga", "Ga", "N", "N", "N", "N", "N", "N", "N", "Ga", "Ga", "Ga", "Ga", "Ga", "Ga", "Ga", "N", "N", "N", "N", "N", "N", "N", "Ga", "Ga", "Ga", "Ga", "Ga", "Ga", "Ga", "N", "N", "N", "N", "N", "N", "N", "Ga", "Ga", "Ga", "Ga", "Ga", "Ga", "Ga", "N", "N", "N", "N", "N", "N", "N", "Ga", "Ga", "Ga", "Ga", "Ga", "Ga", "Ga", "N", "N", "N", "N", "N", "N", "N", "Ga", "Ga", "Ga", "Ga", "Ga", "Ga", "Ga", "N", "N", "N", "N", "N", "N", "N", "Ga", "Ga", "Ga", "Ga", "Ga", "Ga", "Ga", "N", "N", "N", "N", "N", "N", "N", "Ga", "Ga", "Ga", "Ga", "Ga", "Ga", "Ga", "N", "N", "N", "N", "N", "N", "N", "Ga", "Ga", "Ga", "Ga", "Ga", "Ga", "Ga", "Pt", "Pt", "Te", "Te", "Te", "Te", "Pt", "Te", "Te", "Te", "Te", "Pt", "Pt", "Pt", "Pt", "Te", "Te", "Te", "Te", "Te", "Te", "Te", "Te", "Pt", "Pt", "Pt", "Pt", "Pt", "Pt", "Pt", "Pt", "Te", "Te", "Te", "Te"], "cartesian_positions_angstrom": [[-2.497, 4.176, -15.421], [-5.548, 1.262, -15.419], [-1.505, 0.075, -15.419], [-4.778, -2.765, -15.336], [-3.932, 6.055, -14.141], [-6.462, -0.92, -14.141], [-7.128, 3.14, -14.142], [-3.185, 1.838, -14.12], [-1.588, 6.44, -12.865], [-4.83, 3.514, -12.793], [-0.91, 2.422, -12.794], [-3.814, -0.425, -12.792], [-1.53, 2.741, -10.748], [-3.233, -0.043, -10.747], [-4.793, 2.823, -10.747], [-4.78, -2.761, -10.62], [-6.381, 0.024, -10.6], [-3.161, 5.516, -10.602], [-0.016, -0.018, -10.602], [-3.185, 1.841, -10.173], [-6.414, 1.833, -10.062], [-1.578, 4.639, -10.062], [-1.564, -0.95, -10.061], [-6.285, -3.738, -10.02], [-4.774, 4.708, -10.022], [-4.874, -0.968, -10.02], [-3.186, 1.841, -8.194], [-6.36, 1.853, -8.08], [-1.59, 4.584, -8.08], [-1.61, -0.912, -8.08], [-4.775, -0.914, -8.06], [-6.382, -3.678, -8.061], [-4.779, 4.595, -8.062], [-1.595, 8.282, -7.471], [-3.182, 5.522, -7.471], [-6.377, 0.005, -7.471], [-4.78, -2.76, -7.454], [-4.772, 2.759, -7.475], [-1.599, 2.756, -7.474], [-3.188, 0.01, -7.474], [-4.781, -2.761, -5.493], [-6.378, -0.0, -5.503], [-3.188, 0.01, -5.511], [-4.773, 2.757, -5.511], [0.003, -0.002, -5.503], [-1.601, 2.756, -5.511], [-3.186, 5.525, -5.503], [-6.378, -3.684, -4.877], [-1.594, 4.602, -4.878], [-4.782, -0.917, -4.877], [-6.374, 1.84, -4.878], [-1.592, -0.918, -4.878], [-3.187, 1.841, -4.868], [-4.778, 4.602, -4.877], [-6.377, -3.682, -2.917], [-1.594, 4.602, -2.917], [-4.783, -0.92, -2.917], [-6.377, 1.841, -2.917], [-1.594, -0.92, -2.917], [-3.188, 1.841, -2.917], [-4.783, 4.602, -2.917], [-4.783, -2.761, -2.277], [-6.377, 0.0, -2.277], [-3.188, 0.0, -2.277], [-4.783, 2.761, -2.277], [0.0, 0.0, -2.277], [-1.594, 2.761, -2.277], [-3.188, 5.522, -2.277], [-4.783, -2.761, -0.32], [-6.377, 0.0, -0.32], [-3.188, 0.0, -0.32], [-4.783, 2.761, -0.32], [0.0, 0.0, -0.32], [-1.594, 2.761, -0.32], [-3.188, 5.522, -0.32], [-6.377, -3.682, 0.32], [-1.594, 4.602, 0.32], [-4.783, -0.92, 0.32], [-6.377, 1.841, 0.32], [-1.594, -0.92, 0.32], [-3.188, 1.841, 0.32], [-4.783, 4.602, 0.32], [-6.377, -3.682, 2.277], [-1.594, 4.602, 2.277], [-4.783, -0.92, 2.277], [-6.377, 1.841, 2.277], [-1.594, -0.92, 2.277], [-3.188, 1.841, 2.277], [-4.783, 4.602, 2.277], [-4.783, -2.761, 2.917], [-6.377, 0.0, 2.917], [-3.188, 0.0, 2.917], [-4.783, 2.761, 2.917], [0.0, 0.0, 2.917], [-1.594, 2.761, 2.917], [-3.188, 5.522, 2.917], [-4.783, -2.762, 4.876], [-6.378, 0.002, 4.876], [-3.186, -0.003, 4.88], [-4.786, 2.759, 4.876], [-0.002, -0.002, 4.874], [-1.595, 2.76, 4.875], [-3.193, 5.523, 4.877], [-6.377, -3.686, 5.502], [-1.597, 4.604, 5.497], [-4.784, -0.92, 5.503], [-6.381, 1.843, 5.509], [-1.59, -0.922, 5.514], [-3.19, 1.841, 5.501], [-4.784, 4.598, 5.506], [-1.604, 4.606, 7.452], [-6.374, -3.685, 7.459], [-3.189, 1.841, 7.462], [-6.388, 1.845, 7.471], [-4.786, -0.916, 7.467], [-4.79, 4.588, 7.469], [-1.583, -0.926, 7.486], [-3.182, 0.001, 8.072], [-1.586, 2.768, 8.069], [-4.786, -2.762, 8.082], [-6.393, 0.005, 8.08], [-3.2, 5.507, 8.093], [-4.79, 2.744, 8.097], [-6.371, -5.507, 8.132], [-1.582, 2.778, 10.007], [-6.404, -0.005, 10.031], [-4.775, -2.745, 10.042], [-3.173, 0.007, 10.047], [-3.234, 5.492, 10.069], [-4.794, 2.708, 10.072], [-6.374, -5.484, 10.114], [-4.789, -0.898, 10.615], [-3.152, 1.851, 10.637], [-1.592, -0.93, 10.664], [-4.829, 4.549, 10.681], [-1.61, 4.597, 10.707], [-6.379, -3.616, 10.776], [-6.407, 1.804, 10.794], [-1.794, 4.644, 13.146], [-6.34, -2.861, 13.195], [-5.779, 3.911, 13.227], [-4.917, -0.614, 13.236], [-2.542, 2.14, 13.244], [-2.94, 6.966, 13.272], [-6.642, 1.39, 13.261], [-3.632, 4.22, 16.135], [-6.805, 1.419, 16.124], [-2.851, 0.062, 16.187], [-6.074, -2.711, 16.126], [-4.428, 1.905, 17.423], [-1.257, 4.658, 17.43], [-3.642, -2.239, 17.412], [-0.465, 0.513, 17.409], [-2.852, 6.497, 18.7], [-6.04, 3.747, 18.7], [-2.049, 2.362, 18.704], [-5.221, -0.398, 18.714], [-3.616, 4.199, 21.439], [-6.82, 1.453, 21.439], [-2.836, 0.058, 21.44], [-6.015, -2.696, 21.434], [-4.427, 1.903, 22.542], [-1.232, 4.668, 22.54], [-3.627, -2.244, 22.54], [-0.444, 0.528, 22.541], [-2.832, 6.506, 23.933], [-6.026, 3.738, 23.936], [-2.039, 2.371, 23.936], [-5.217, -0.402, 23.937], [-3.65, 4.222, 25.043], [-6.821, 1.421, 25.043], [-2.812, 0.074, 25.043], [-6.024, -2.699, 25.033]]}, "structure_relaxed_in_r2scan": {"lattice_angstrom": [[-1.594, 8.284, 0.0], [-6.377, -5.523, 0.0], [0.332, 4.618, 43.179]], "species": ["Te", "Te", "Te", "Te", "Pt", "Pt", "Pt", "Pt", "Te", "Te", "Te", "Te", "N", "N", "N", "N", "N", "N", "N", "Ga", "Ga", "Ga", "Ga", "Ga", "Ga", "Ga", "N", "N", "N", "N", "N", "N", "N", "Ga", "Ga", "Ga", "Ga", "Ga", "Ga", "Ga", "N", "N", "N", "N", "N", "N", "N", "Ga", "Ga", "Ga", "Ga", "Ga", "Ga", "Ga", "N", "N", "N", "N", "N", "N", "N", "Ga", "Ga", "Ga", "Ga", "Ga", "Ga", "Ga", "N", "N", "N", "N", "N", "N", "N", "Ga", "Ga", "Ga", "Ga", "Ga", "Ga", "Ga", "N", "N", "N", "N", "N", "N", "N", "Ga", "Ga", "Ga", "Ga", "Ga", "Ga", "Ga", "N", "N", "N", "N", "N", "N", "N", "Ga", "Ga", "Ga", "Ga", "Ga", "Ga", "Ga", "N", "N", "N", "N", "N", "N", "N", "Ga", "Ga", "Ga", "Ga", "Ga", "Ga", "Ga", "N", "N", "N", "N", "N", "N", "N", "Ga", "Ga", "Ga", "Ga", "Ga", "Ga", "Ga", "Pt", "Pt", "Te", "Te", "Te", "Te", "Pt", "Te", "Te", "Te", "Te", "Pt", "Pt", "Pt", "Pt", "Te", "Te", "Te", "Te", "Te", "Te", "Te", "Te", "Pt", "Pt", "Pt", "Pt", "Pt", "Pt", "Pt", "Pt", "Te", "Te", "Te", "Te"], "cartesian_positions_angstrom": [[-2.546, 4.173, -15.43], [-5.539, 1.237, -15.409], [-1.463, 0.096, -15.395], [-4.773, -2.77, -15.282], [-3.92, 6.088, -14.131], [-6.464, -0.925, -14.119], [-7.092, 3.137, -14.098], [-3.185, 1.842, -14.076], [-1.575, 6.441, -12.86], [-4.818, 3.496, -12.754], [-0.926, 2.448, -12.766], [-3.792, -0.417, -12.766], [-1.536, 2.74, -10.758], [-3.232, -0.041, -10.752], [-4.798, 2.815, -10.753], [-4.784, -2.764, -10.637], [-6.387, 0.023, -10.614], [-3.166, 5.516, -10.608], [-0.02, -0.02, -10.608], [-3.188, 1.838, -10.164], [-6.422, 1.828, -10.058], [-1.585, 4.641, -10.061], [-1.566, -0.951, -10.059], [-6.282, -3.743, -10.017], [-4.782, 4.714, -10.016], [-4.881, -0.975, -10.02], [-3.189, 1.84, -8.194], [-6.362, 1.85, -8.083], [-1.593, 4.582, -8.084], [-1.612, -0.915, -8.082], [-4.78, -0.918, -8.064], [-6.382, -3.681, -8.062], [-4.782, 4.597, -8.062], [-1.597, 8.279, -7.468], [-3.184, 5.521, -7.467], [-6.379, 0.002, -7.468], [-4.784, -2.762, -7.447], [-4.775, 2.758, -7.471], [-1.6, 2.754, -7.472], [-3.191, 0.007, -7.472], [-4.782, -2.761, -5.492], [-6.38, -0.001, -5.504], [-3.189, 0.009, -5.511], [-4.774, 2.756, -5.51], [0.001, -0.003, -5.503], [-1.602, 2.755, -5.511], [-3.187, 5.524, -5.503], [-6.379, -3.684, -4.878], [-1.596, 4.6, -4.878], [-4.783, -0.917, -4.878], [-6.376, 1.84, -4.879], [-1.595, -0.919, -4.879], [-3.188, 1.84, -4.868], [-4.779, 4.601, -4.878], [-6.377, -3.682, -2.917], [-1.594, 4.602, -2.917], [-4.783, -0.92, -2.917], [-6.377, 1.841, -2.917], [-1.594, -0.92, -2.917], [-3.188, 1.841, -2.917], [-4.783, 4.602, -2.917], [-4.783, -2.761, -2.277], [-6.377, 0.0, -2.277], [-3.188, 0.0, -2.277], [-4.783, 2.761, -2.277], [0.0, 0.0, -2.277], [-1.594, 2.761, -2.277], [-3.188, 5.522, -2.277], [-4.783, -2.761, -0.32], [-6.377, 0.0, -0.32], [-3.188, 0.0, -0.32], [-4.783, 2.761, -0.32], [0.0, 0.0, -0.32], [-1.594, 2.761, -0.32], [-3.188, 5.522, -0.32], [-6.377, -3.682, 0.32], [-1.594, 4.602, 0.32], [-4.783, -0.92, 0.32], [-6.377, 1.841, 0.32], [-1.594, -0.92, 0.32], [-3.188, 1.841, 0.32], [-4.783, 4.602, 0.32], [-6.377, -3.682, 2.277], [-1.594, 4.602, 2.277], [-4.783, -0.92, 2.277], [-6.377, 1.841, 2.277], [-1.594, -0.92, 2.277], [-3.188, 1.841, 2.277], [-4.783, 4.602, 2.277], [-4.783, -2.761, 2.917], [-6.377, 0.0, 2.917], [-3.188, 0.0, 2.917], [-4.783, 2.761, 2.917], [0.0, 0.0, 2.917], [-1.594, 2.761, 2.917], [-3.188, 5.522, 2.917], [-4.783, -2.76, 4.876], [-6.377, 0.003, 4.876], [-3.185, -0.002, 4.879], [-4.786, 2.76, 4.874], [-0.002, -0.001, 4.874], [-1.595, 2.762, 4.874], [-3.194, 5.525, 4.877], [-6.376, -3.685, 5.498], [-1.598, 4.605, 5.494], [-4.783, -0.919, 5.501], [-6.382, 1.845, 5.505], [-1.59, -0.92, 5.512], [-3.191, 1.841, 5.498], [-4.786, 4.599, 5.502], [-1.605, 4.608, 7.447], [-6.373, -3.684, 7.452], [-3.188, 1.842, 7.456], [-6.388, 1.85, 7.464], [-4.784, -0.913, 7.462], [-4.793, 4.591, 7.462], [-1.585, -0.922, 7.481], [-3.182, 0.004, 8.077], [-1.584, 2.766, 8.063], [-4.788, -2.759, 8.082], [-6.392, 0.009, 8.073], [-3.204, 5.509, 8.086], [-4.788, 2.745, 8.093], [-6.372, -5.506, 8.128], [-1.576, 2.778, 9.998], [-6.405, 0.007, 10.02], [-4.783, -2.742, 10.037], [-3.173, 0.01, 10.05], [-3.235, 5.493, 10.055], [-4.787, 2.714, 10.059], [-6.375, -5.482, 10.106], [-4.793, -0.894, 10.618], [-3.148, 1.857, 10.647], [-1.591, -0.932, 10.666], [-4.836, 4.554, 10.683], [-1.612, 4.6, 10.669], [-6.379, -3.617, 10.785], [-6.399, 1.819, 10.777], [-1.674, 4.648, 13.124], [-6.316, -2.939, 13.218], [-5.706, 3.932, 13.222], [-5.017, -0.623, 13.239], [-2.537, 2.176, 13.242], [-2.946, 6.909, 13.262], [-6.61, 1.49, 13.242], [-3.614, 4.243, 16.214], [-6.798, 1.465, 16.187], [-2.852, 0.084, 16.248], [-6.065, -2.711, 16.182], [-4.422, 1.931, 17.489], [-1.241, 4.675, 17.475], [-3.636, -2.231, 17.471], [-0.463, 0.527, 17.476], [-2.849, 6.509, 18.766], [-6.042, 3.765, 18.778], [-2.044, 2.387, 18.774], [-5.217, -0.38, 18.774], [-3.619, 4.174, 21.44], [-6.827, 1.437, 21.446], [-2.852, 0.029, 21.457], [-6.027, -2.725, 21.428], [-4.433, 1.897, 22.559], [-1.236, 4.659, 22.554], [-3.637, -2.258, 22.561], [-0.45, 0.514, 22.558], [-2.834, 6.512, 23.936], [-6.03, 3.74, 23.95], [-2.035, 2.374, 23.949], [-5.218, -0.398, 23.941], [-3.658, 4.247, 25.062], [-6.822, 1.42, 25.064], [-2.793, 0.094, 25.08], [-6.017, -2.678, 25.058]]}}], "notes_on_the_results": {"notes": ["the search could add or remove atoms at the chemical potentials given, as if from a reservoir, and the interface energy includes what that gained; had the two crystals been their only source, with pure elements left over, the same cells would give 1.58 J/m², or less if those elements reacted in turn"]}, "run_times": ["structure search with the learned potential PET-MAD (173 atoms): 810 s on 16 vCPUs (AMD EPYC).", "r²SCAN relaxation in our DFT code (173 atoms): 155 s on 16 vCPUs (AMD EPYC).", "r²SCAN single point in our DFT code (173 atoms): 1,654 s on 16 vCPUs (AMD EPYC)."]}